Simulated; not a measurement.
{"formula": "NaBiCu2O4", "space_group": "P4/nmm", "property": "relaxed structure and formation energy", "method": {"name": "r²SCAN+U (U = 3 eV on Cu)", "program": "dft", "known_error": "On oxides, oxysalts and halides of mono- and divalent Cu in our tests, each left out of the fit of its elements' energies, it missed measured formation enthalpies by 0.02 eV per atom on average. Its competing phases and elements may have used any of our builds. Put on one zero, their energies agreed within 0.13 meV per atom in nine of ten, but about one magnetic run in fifty ended in another state."}, "notes": ["A learned potential took the relaxation's first steps, and DFT finished it. No distortion of lower symmetry was looked for, except any that an order of spins or orbitals brings, so the crystal may be unstable against one.", "The values with spin–orbit coupling rest on a further run, with no atom moved and the spins started along c. All the others leave it out. In our tests on four compounds of Pb, formation energies lay 0.12 eV per atom below measured enthalpies on average without the coupling, and 0.03 below with it.", "The hull is built from a list of measured and predicted phases of these elements, in the same method. Most of those were relaxed by a learned potential and then loosely by DFT, which in a few left the potential's cell as it was.", "The energies of the metals with a U, and of O₂, F₂ and Cl₂, each have a shift that is fitted to measured formation enthalpies.", "The formation energy is relative to bcc Na, rhombohedral Bi, Cu's fitted energy and O₂'s fitted energy.", "Our list of phases has no other structure of this formula, so none was compared.", "Its gap is called direct or indirect in the zone of the magnetic cell, which is twice as large as the crystal's primitive cell and folds its bands.", "In our tests on ten oxides and oxychlorides of divalent Cu, the gap in r²SCAN with a U missed measured ones by 0.4 eV on average, and was from 1.0 too narrow to 0.4 too wide.", "r²SCAN+U can choose the wrong magnetic order, or give one to a crystal that really has none.", "Where Cu is beyond divalent, the gap and the moments can be false: r²SCAN with a U gave both to LaCuO₃, whose films are paramagnetic metals (Wang et al., arXiv:2504.07369, 2025)."], "caution": "Some of these results are doubtful; see the notes after them.", "values": {"formation_energy_eV_per_atom": -1.148, "energy_above_hull_meV_per_atom": 37, "band_gap_eV": 1.27, "gap_is_direct": false, "least_direct_gap_eV": 1.43, "density_g_per_cm3": 6.31, "volume_Å3_per_atom": 13.92, "magnetic_order": "antiferromagnetic", "kind_of_order_is_decided_in_this_method": true, "net_moment_μB_per_formula_unit": 0.0, "formation_energy_with_spin_orbit_eV_per_atom": -1.103, "band_gap_with_spin_orbit_eV": 1.27, "dimensions_of_bonding": 3, "is_polar": false, "nearest_neighbours_Å": {"Cu–O": 1.95, "Bi–O": 2.17, "Na–O": 2.28}, "neighbours": {"Na": "4 O at 2.28 Å [NaO₄ tetrahedron, angles 104 to 112°]", "Bi": "4 O at 2.17 Å [BiO₄, all to one side, with angles of 75 and 119°]", "Cu": "4 O at 1.95 Å [CuO₄ square, angles 85 to 95°]", "O": "2 Cu at 1.95 Å (140° apart), 1 Bi at 2.17 Å and 1 Na at 2.28 Å"}, "shortest_distances_of_other_pairs_Å": {"Bi–Cu": 3.14, "Na–Cu": 3.32, "Cu–Cu": 3.67, "Na–Bi": 3.68}, "lowest_mixture_of_other_formulas": [{"formula": "Bi2CuO4", "space_group": "P4/ncc", "share_of_atoms": 0.292, "formation_energy_eV_per_atom": -1.241, "structure_is_from": "the Materials Project"}, {"formula": "CuO", "space_group": "C2/c", "share_of_atoms": 0.25, "formation_energy_eV_per_atom": -0.813, "structure_is_from": "the Materials Project"}, {"formula": "Na2BiO3", "space_group": "C2", "share_of_atoms": 0.25, "formation_energy_eV_per_atom": -1.594, "structure_is_from": "our own calculations"}, {"formula": "NaCu2O2", "space_group": "Pnma", "share_of_atoms": 0.208, "formation_energy_eV_per_atom": -1.061, "structure_is_from": "the Materials Project"}], "energy_above_that_mixture_meV_per_atom": 37}, "structure": {"origin_choice": 2, "cell": {"a": 7.338, "c": 4.136}, "sites": [["Na", "2a", 0.75, 0.25, 0], ["Bi", "2c", 0.25, 0.25, 0.0743], ["Cu", "4e", 0, 0, 0.5], ["O", "8i", 0.25, 0.505, 0.3394]], "relaxed_in": "r²SCAN+U (U = 3 eV on Cu)", "before_relaxation": {"source": "a calculated one, made by putting other elements into a structure from the Materials Project or the Crystallography Open Database and relaxing it with the learned potential PET-OMat", "space_group": "P4/nmm", "origin_choice": 2, "cell": {"a": 7.407, "c": 4.145}, "sites": [["Na", "2a", 0.75, 0.25, 0], ["Bi", "2c", 0.25, 0.25, 0.0676], ["Cu", "4e", 0, 0, 0.5], ["O", "8i", 0.25, 0.5039, 0.3435]]}}, "notes_on_the_results": {"notes": ["Through its 4 O, Na shares corners with 4 Bi and 8 Cu. Through its 4 O, Bi shares edges with 4 Cu, and corners with 4 Na. Through its 4 O, Cu shares edges with 2 Bi, and corners with 4 Na and 4 Cu (Cu–O–Cu 140°).", "Occupations of the d shells' natural orbitals, out of 1 for each spin, with U = 3 eV on Cu: Cu, majority 1.00 × 3, 0.98 × 2 and minority 1.00 × 3, 0.97, 0.41.", "The electrons with a U may settle in several states, and this is the lowest that a search found in this cell."]}, "run_times": {"relaxation_and_ground_state": ["r²SCAN+U single point, 25 runs: from 11 s (16 atoms, 48 k-points, light settings) to 1.8 min (16 atoms, 80 k-points, spin-polarised, light settings) on 4 vCPUs (Intel Xeon), summing to 17 min.", "r²SCAN+U single point, 8 runs (spin-polarised): from 14 s (32 atoms, 36 k-points, light settings) to 34 s (32 atoms, 5×5×5 k-mesh) on 16 vCPUs (Intel Xeon), summing to 2.6 min.", "r²SCAN+U search for the lowest filling of the orbitals, 2 runs (spin-polarised, light settings): 28 s (32 atoms, 8 k-points) and 2.4 min (16 atoms, 12 k-points) on 4 vCPUs (Intel Xeon).", "r²SCAN+U relaxation, 4 runs (spin-polarised): from 10 s (16 atoms, 80 k-points, 2 steps) to 51 s (16 atoms, 180 k-points, 9 steps) on 16 vCPUs (Intel Xeon), summing to 1.8 min.", "r²SCAN+U single point with band energies, 5 runs (32 atoms, spin-polarised): from 17 s (3×3×3 k-mesh, bands at 12 k-points) to 41 s (5×5×5 k-mesh, bands at 26 k-points) on 16 vCPUs (Intel Xeon), summing to 2.7 min.", "r²SCAN+U+SOC single point with band energies (32 atoms, 3×3×3 k-mesh, bands at 12 k-points): 48 s on 16 vCPUs (Intel Xeon).", "Together these used 3.5 vCPU-hours."]}}